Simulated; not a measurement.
{"formula": "Ru2MnSn", "space_group": "Fm-3m", "property": "surface energy and work function", "of": {"face": "(1 1 1)", "terminations": ["Ru, with Sn at 0.89 Å beneath it as cut", "Mn, with Ru at 0.90 Å beneath it as cut"]}, "method": {"name": "r²SCAN on a slab", "program": "dft", "known_error": "In our r²SCAN tests on four faces of Fe and Ni, work functions were 0.25 to 1.0 eV too low, and Fe's mean surface energy matched measurement; other magnets' are untested."}, "notes": ["Those differ slightly, which adds to the error of any difference between the runs, and can by itself fail a check.", "The slab was started in the crystal's magnetic order, and no other was tried at the face.", "The surface stress is rough: in our test on one face of a metal, it went from 0.8 to 1.9 N/m with the mesh and the thickness.", "The moments are sizes, for each element's outermost atoms, however deep those lie. Each is within a sphere whose radius is about 0.4 of its atom's shortest bond, so a change in that bond at the face changes the value by that alone.", "The cut breaks 24.0 Ru–Mn (2.68 to 2.69 Å), 18.0 Mn–Sn (3.10 Å), 18.0 Ru–Ru (3.11 Å) and 12.0 Ru–Sn (2.70 Å) bonds per nm², for the two new faces together.", "The slab's two sides differ, so its energy and stress are their means, and any pair of numbers is in the order of the terminations.", "The slab is bare and stoichiometric. A learned potential (PET-OMat) chose its cut and starting positions, from which r²SCAN relaxed it, with its middle held. A reconstruction may have been missed, and no other thickness was tried.", "The values leave out spin–orbit coupling.", "The remaining notes are on the crystal's structure and ground state.", "r²SCAN can give a metal moments that are too large, or that the real one lacks, and can choose the wrong order."], "values": {"mean_surface_energy_J_per_m2": 2.43, "work_function_eV": [4.03, 4.18], "mean_tensile_surface_stress_averaged_over_directions_N_per_m": 0.3, "outer_atoms_move_out_from_slab_middle_A": [{"Ru": -0.26}, {"Mn": -0.09}], "moment_within_spheres_of_topmost_atoms_μB": [{"Mn": 3.32}, {"Mn": 4.13}], "their_moment_within_spheres_in_the_crystal_μB": [{"Mn": 3.63}, {"Mn": 3.63}]}, "structure": {"cell": {"a": 6.206}, "sites": [["Ru", "8c", 0.25, 0.25, 0.25], ["Mn", "4a", 0, 0, 0], ["Sn", "4b", 0.5, 0.5, 0.5]], "relaxed_in": "r²SCAN", "starting_structure": "a calculated one from the Materials Cloud three-dimensional crystals database, as copied in the data set Massive Atomic Diversity", "slab": {"atoms": 16, "thickness_A": 14.3, "surface_cell": {"a": 4.39, "b": 4.39, "gamma": 120.0}}}, "ground_state": {"method": "r²SCAN", "program": "dft", "energy_above_hull_meV_per_atom": 0, "magnetic_order": "antiferromagnetic"}, "notes_on_the_results": {"notes": ["Another cut of this face gives 2.38 J/m², as the mean of its two sides.", "Another cut of this face gives 2.39 J/m²."]}, "run_times": {"this_property": ["The learned potential PET-OMat, first guess at the structure, which DFT may not use (8 atoms): 14 s on 4 vCPUs (AMD EPYC).", "The learned potential PET-OMat, screening and relaxations of candidate slabs, 3 runs (at most 96 atoms): from 32 s (1 face) to 80 s (8 faces) on 16 vCPUs, summing to 2.4 min.", "r²SCAN relaxation in a fixed cell, 5 runs (spin-polarised, cell with vacuum): from 49 s (16 atoms, 81 k-points, 4 steps) to 4.9 min (32 atoms, 45 k-points, 7 steps) on 16 vCPUs (AMD EPYC), summing to 12 min.", "r²SCAN single point, 8 runs (spin-polarised): from 26 s (8 atoms, 1,690 k-points) to 4.0 min (32 atoms, 91 k-points, cell with vacuum) on 16 vCPUs (AMD EPYC), summing to 17 min.", "r²SCAN single point, 2 runs (spin-polarised, cell with vacuum): 2.1 min (16 atoms, 169 k-points) and 15 min (32 atoms, 104 k-points) on 16 vCPUs (AMD EPYC).", "r²SCAN relaxation in a fixed cell (32 atoms, 45 k-points, spin-polarised, cell with vacuum, 6 steps): 24 min on 16 vCPUs (AMD EPYC).", "Together these used 19 vCPU-hours.", "These runs were for 6 cuts of its faces together."]}}